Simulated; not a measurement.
{"formula": "CuWO4", "space_group": "P2_1/c", "property": "magnetic ground state among collinear orders", "method": {"name": "r²SCAN", "program": "dft", "known_error": "On insulators without a U in our tests, it told rightly whether a magnet has a net moment or is an antiferromagnet in 124 of 135, missed measured ordered moments by 0.4 μB on average, and gave an order to 9 of 22 that really have none. Its competing phases and elements may have used any of our builds. Put on one zero, their energies agreed within 0.13 meV per atom in nine of ten, but about one magnetic run in fifty ended in another state."}, "notes": ["The moments are spins alone, and a site's is that within a sphere whose radius is about 0.4 of its atom's shortest bond.", "A label such as O1 counts that element's sites, in the structure's order.", "The values with spin–orbit coupling rest on a further run, with no atom moved and the spins started along c. All the others leave it out."], "caution": "Some of these results are doubtful; see the notes after them.", "values": {"magnetic_order": "antiferromagnetic", "kind_of_order_is_decided_in_this_method": true, "net_moment_μB_per_formula_unit": 0.0, "site_moments_μB": {"Cu": [0.65, -0.65], "O1": [0.03, -0.03], "O2": [0.05, -0.05]}, "with_spin_orbit": {"sizes_of_spin_moments_μB": {"Cu": 0.65}}, "without_it_on_the_same_k_points": {"sizes_of_spin_moments_μB": {"Cu": 0.65}}, "list_of_orders": [{"order": "the ground state's order (spins opposed in none of the Cu–Cu pairs at 3.64 Å, all at 5.37 Å and none at 5.61 Å)", "energy_meV_per_magnetic_atom": -19.3}, {"order": "spins opposed in half of the Cu–Cu pairs at 3.64 Å, none at 5.37 Å and all at 5.61 Å", "energy_meV_per_magnetic_atom": -18.1}, {"order": "spins opposed in all of the Cu–Cu pairs at 3.64 Å, all at 5.37 Å and none at 5.61 Å", "energy_meV_per_magnetic_atom": -15.9}, {"order": "spins opposed in half of the Cu–Cu pairs at 3.64 Å, none at 5.37 Å and none at 5.61 Å", "energy_meV_per_magnetic_atom": -15.1}, {"order": "parallel spins", "energy_meV_per_magnetic_atom": 0}]}, "structure": {"cell": {"a": 5.366, "b": 4.636, "c": 5.608, "beta": 109.47}, "sites": [["Cu", "2a", 0, 0, 0], ["W", "2d", 0.5, 0, 0.5], ["O", "4e", 0.1907, 0.2033, 0.4181], ["O", "4e", 0.3547, 0.7081, 0.6809]], "relaxed_in": "r²SCAN", "starting_structure": "a calculated one from the Open Quantum Materials Database"}, "ground_state": {"method": "r²SCAN", "program": "dft", "energy_above_hull_meV_per_atom": 94}, "notes_on_the_results": {"notes": ["By their coarse meshes of k-points, the list's energies can be several meV off.", "Another structure of this formula, a measured one (COD 2101692) in space group P-1, lies 89 meV per atom below the crystal.", "Spins are parallel out to 4.64 Å, and opposed in all of the Cu–Cu pairs at 5.37 Å and in none at 5.61 Å. The spins form alternating (100) layers, 5.1 Å apart.", "This is the lowest state found from 11 collinear starts. The list's distances and energies, per Cu, are from rougher runs with fewer k-points, on the structure relaxed from parallel spins. With the two compared states relaxed and with the full k-points, this state lies 19.4 meV per Cu below parallel spins. The list leaves out further states, from −14.6 up.", "Without a U, the gap in r²SCAN of a compound with moments on an open d shell can be several times too narrow."]}}